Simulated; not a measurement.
{"material": "ZrO2 with Sc on 6.25% of the cation sites and compensating vacancies on 1.56% of the O sites, as a (001) film at +3% biaxial strain", "wanted": "its permittivity, stiffness and piezoelectric constants", "series": ["Fluorite oxides with 2 Sc on cation sites and 1 anion vacancy, in a cell of 32 formula units, as a (001) film at +3% strain: the host changes", "ZrO2 with 2 X on cation sites and 1 anion vacancy, in a cell of 32 formula units, as a (001) film at +3% strain: the element X changes", "ZrO2 with 2 Sc on cation sites and 1 anion vacancy, in a cell of 32 formula units, as a (001) film: the strain changes"], "method": "Plane-wave PAW DFT in our DFT code, at 0 K, in a neutral periodic cell of 32 formula units, Zr30Sc2O63, with a smooth cutoff centred at 570 eV (510 in HSE06). Structures were searched with the learned potential PET-MAD, and relaxed on the forces of r²SCAN+rVV10. The cations are in one fixed quasi-random arrangement. Vacancies and guest anions are on the lowest sites that a search of each stress-free phase found. The search for the tetragonal phase leans against forms in which Hf and Zr lose their eighth bond, so such a form can lie lower. The film is a bulk cell with no surfaces, whose plane is held at this strain from the same composition's stress-free polar phase (positive is tensile). It can stretch and shear out of that plane. The other phases are clamped to that plane, each in the lowest of the orientations that fit it best. One that wasn't found may last in an orientation that fits less well. Values in r²SCAN, PBEsol and LDA are each relaxed again in that functional, on its own lattice. Gaps are between the last filled and the first empty level on four k-points that include Γ, after a search for lower electronic states, and HSE06's are on the r²SCAN+rVV10 structures. Optical permittivities and Born charges are by perturbation theory, on k-points that our DFT code refines. The ions' harmonic response, the stiffness and the Berry phases are by finite differences on the k-point (¼, ¼, ¼).", "definitions": "Permittivities are relative and at fixed strain, stiffnesses are at fixed field, and piezoelectric constants are the proper ones. All are those of one domain, with no part from moving walls, hopping defects or a change of phase. Axes 1, 2 and 3 are x, y and z, which lie along or near each cell's a, b and c. In the polar phase a is the long axis, and c points along the polarisation as counted from the fluorite structure. The tetragonal phase has a cell like the fluorite's, and its fourfold axis is that of its largest shift, which is usually a. d33f is along the normal of the film, with the plane across it clamped. A mean is a third of the trace. Stiffnesses are the slopes of the stress in the strained state, and C13 is that of σ3. The effective polar frequency is that at which one vibration with all the Born charges' strength would give the ions' part of the permittivity. The shifts are means along axis 3, for a field or a strain along it, and linearity is tested only there. Coordinations are Hoppe's effective ones.", "known_errors": ["Mean errors of r²SCAN+rVV10 against measurements at room temperature, with marks that were set beforehand: monoclinic and polar fluorites' static permittivity, 17% on 4 values (mark 25%); bulk yttria-stabilised zirconia's static permittivity, 21% on 4 values (mark 20%) and 44% on 1 change with doping, which misses; doped tetragonal and cubic films' static permittivity, 41% on 6 values (mark 25%), which misses; yttria-stabilised zirconia's optical permittivity, 9% on 1 value (mark 10%).", "For HfO2 and its alloys alone, the sizes were off by these amounts: static permittivity −31 to +145% (8 values).", "For ZrO2 and its alloys alone, the sizes were off by these amounts: static permittivity −11 to +27% (6 values); optical permittivity +9% (1 value).", "Laboratories differ by up to about half on these permittivities. Stiffnesses, piezoelectric constants, strained films and uncompensated vacancies weren't checked against measurements.", "Against denser k-meshes, in one or two doped cells, the semilocal permittivities, stiffnesses and e33 moved by 0.2% at most, and the shears' e by under 2%, but the one k-point splits tetragonal HfO2's two equal principal values by up to 6%.", "In 16 polar cells VASP, along our DFT code's patterns of shifts, differed on average by 2.9% in the ions' part of ε33, 3.7% in e33 and 0.6% in C33.", "In 3 doped hafnias, the standard deviation between two or three quasi-random arrangements was 0 to 2% in the monoclinic phase's mean static permittivity, 1 to 5% in the polar one's, 18 to 39% in the tetragonal one's and 7 to 43% in e33.", "In 5 doped zirconias, the standard deviation between two or three quasi-random arrangements was 0 to 1% in the monoclinic phase's mean static permittivity, 1 to 10% in the polar one's, 2 to 7% in the tetragonal one's and 3 to 32% in e33."], "doubts": ["Some of these results are doubtful; see the notes after them."], "phases": {"polar orthorhombic (Pca2₁)": {"mean_static_permittivity": {"r²SCAN+rVV10": 28.7, "r²SCAN": 30.1, "PBEsol": 30.4, "LDA": 27.8}, "static_permittivity_normal_to_the_film": {"r²SCAN+rVV10": 30.3, "r²SCAN": 32.0, "PBEsol": 31.4, "LDA": 28.5}, "static_permittivity_11_22_33": {"r²SCAN+rVV10": [22.3, 33.5, 30.3], "r²SCAN": [22.3, 35.9, 32.0], "PBEsol": [24.0, 35.9, 31.4], "LDA": [23.1, 31.7, 28.5]}, "mean_optical_permittivity": {"r²SCAN+rVV10": 4.98, "r²SCAN": 4.94, "PBEsol": 5.43, "LDA": 5.44}, "e33_C_per_m2": {"r²SCAN+rVV10": -2.36, "r²SCAN": -2.39, "PBEsol": -2.34, "LDA": -2.41}, "e31_C_per_m2": {"r²SCAN+rVV10": -3.58, "r²SCAN": -4.2, "PBEsol": -3.55, "LDA": -2.71}, "e32_C_per_m2": {"r²SCAN+rVV10": -2.3, "r²SCAN": -2.48, "PBEsol": -2.3, "LDA": -2.02}, "e15_C_per_m2": {"r²SCAN+rVV10": -0.67, "r²SCAN": -0.77, "PBEsol": -0.7, "LDA": -0.55}, "e24_C_per_m2": {"r²SCAN+rVV10": 0.41, "r²SCAN": 0.31, "PBEsol": 0.43, "LDA": 0.5}, "d33f_pm_per_V": {"r²SCAN+rVV10": -7.26, "r²SCAN": -7.43, "PBEsol": -7.48, "LDA": -7.47}, "C11_C22_C33_GPa": {"r²SCAN+rVV10": [165, 328, 326], "r²SCAN": [106, 317, 321], "PBEsol": [162, 314, 313], "LDA": [239, 340, 323]}, "C23_C13_C12_GPa": {"r²SCAN+rVV10": [97, 47, 29], "r²SCAN": [91, 26, 4], "PBEsol": [94, 49, 30], "LDA": [104, 76, 65]}, "C44_C55_C66_GPa": {"r²SCAN+rVV10": [72, 47, 78], "r²SCAN": [69, 30, 68], "PBEsol": [68, 44, 74], "LDA": [74, 63, 89]}, "gap_eV": {"r²SCAN+rVV10": 3.81, "r²SCAN": 3.92, "PBEsol": 3.44, "LDA": 3.36, "HSE06": 4.94}, "lattice_constants_A": {"r²SCAN+rVV10": [5.418, 5.212, 5.011], "r²SCAN": [5.434, 5.223, 5.031], "PBEsol": [5.404, 5.201, 4.995], "LDA": [5.357, 5.166, 4.946]}, "what_explains_them_in_r²SCAN+rVV10": {"angles_deg": [89.9, 89.8, 90.0], "volume_per_cation_site_A3": 35.38, "density_g_per_cm3": 5.625, "by_element": {"Sc": {"coordination": 5.7, "bond_A": 2.142, "bader_charge_e": 2.12, "mean_born_charge_e": 3.94, "shift_against_O_pm_per_MV_per_cm": 1.37, "shift_against_O_pm_per_percent_of_strain": -2.39}, "Zr": {"coordination": 6.4, "bond_A": 2.154, "bader_charge_e": 2.69, "mean_born_charge_e": 5.34, "shift_against_O_pm_per_MV_per_cm": 1.11, "shift_against_O_pm_per_percent_of_strain": -1.57}, "O": {"coordination": 3.2, "bond_A": 2.154, "bader_charge_e": -1.35, "mean_born_charge_e": -2.67}}, "mean_stress_in_the_plane_GPa": 10.7, "anions'_mean_polar_shift_A": 0.23, "vacancies'_and_guest_anions'_sites": [{"what": "anion vacancy", "bonded_sites": ["Sc", "Zr", "Zr"], "nearest_dopant_A": 2.1}], "effective_polar_frequency_per_cm": 273, "ions'_part_of_the_permittivity_33": {"linear": 25.4, "between fields of ±1 MV/cm": 25.5}, "with_the_ions_clamped": {"e33_C_per_m2": 0.54, "C33_GPa": 391}, "ions'_part_of_e33_C_per_m2": {"linear": -2.91, "between strains of ±0.5%": -2.91}}}, "tetragonal (P4₂/nmc)": {"not_found": "It relaxed to a structure nearer to the polar phase. It ended 0.11 Å rms from the pure polar phase, with 0 atoms over 0.7 Å from its sites, and 15% of the way to the Pbcn phase."}, "monoclinic (P2₁/c)": {"orientation": "It has its long axis (when stress-free) in the film's plane and its twofold axis in the film's plane.", "mean_static_permittivity": {"r²SCAN+rVV10": 19.8, "r²SCAN": 20.3, "PBEsol": 20.7, "LDA": 19.4}, "static_permittivity_normal_to_the_film": {"r²SCAN+rVV10": 21.4, "r²SCAN": 21.9, "PBEsol": 22.5, "LDA": 21.2}, "static_permittivity's_principal_values": {"r²SCAN+rVV10": [17.0, 20.7, 21.5], "r²SCAN": [17.5, 21.3, 22.0], "PBEsol": [17.9, 21.6, 22.5], "LDA": [16.8, 20.2, 21.2]}, "mean_optical_permittivity": {"r²SCAN+rVV10": 4.81, "r²SCAN": 4.79, "PBEsol": 5.23, "LDA": 5.22}, "gap_eV": {"r²SCAN+rVV10": 3.85, "r²SCAN": 3.93, "PBEsol": 3.47, "LDA": 3.4, "HSE06": 4.97}, "lattice_constants_A": {"r²SCAN+rVV10": [5.418, 5.212, 5.114], "r²SCAN": [5.434, 5.223, 5.128], "PBEsol": [5.404, 5.201, 5.106], "LDA": [5.357, 5.166, 5.067]}, "what_explains_them_in_r²SCAN+rVV10": {"angles_deg": [89.8, 99.5, 90.0], "volume_per_cation_site_A3": 35.6, "density_g_per_cm3": 5.589, "by_element": {"Sc": {"coordination": 6.1, "bond_A": 2.134, "bader_charge_e": 2.12, "mean_born_charge_e": 3.9, "shift_against_O_pm_per_MV_per_cm": 0.61}, "Zr": {"coordination": 6.6, "bond_A": 2.143, "bader_charge_e": 2.68, "mean_born_charge_e": 5.26, "shift_against_O_pm_per_MV_per_cm": 0.65}, "O": {"coordination": 3.4, "bond_A": 2.145, "bader_charge_e": -1.34, "mean_born_charge_e": -2.63}}, "mean_stress_in_the_plane_GPa": 3.9, "vacancies'_and_guest_anions'_sites": [{"what": "anion vacancy", "bonded_sites": ["Sc", "Zr", "Zr"], "nearest_dopant_A": 2.1}], "effective_polar_frequency_per_cm": 341, "ions'_part_of_the_permittivity_33": {"linear": 16.6, "between fields of ±1 MV/cm": 16.6}}}}, "changes": {"from": "ZrO2 with Sc on 6.25% of the cation sites and compensating vacancies on 1.56% of the O sites, as a (001) film at 0% biaxial strain", "the polar phase's static permittivity normal to the film": {"r²SCAN+rVV10": 3.0, "r²SCAN": 3.9, "PBEsol": 3.3, "LDA": 2.0, "methods_agree_on_the_sign": "yes"}, "the polar phase's e33, in C/m²": {"r²SCAN+rVV10": -0.93, "r²SCAN": -1.13, "PBEsol": -0.98, "LDA": -0.84, "methods_agree_on_the_sign": "yes"}, "the polar phase's d33 with its plane clamped, in pm/V": {"r²SCAN+rVV10": -3.49, "r²SCAN": -4.12, "PBEsol": -3.77, "LDA": -3.33, "methods_agree_on_the_sign": "yes"}}, "r²SCAN+rVV10_structure_of_the_polar_phase": {"cell_A": [[10.836, 0.0, 0.0], [0.0, 10.424, 0.0], [0.033, 0.02, 10.022]], "fractional_positions": {"Sc": "0.9834 0.9972 0.9958; 0.7807 0.4700 0.7356", "Zr": "0.9854 0.9918 0.5025; 0.0127 0.7558 0.7545; 0.0154 0.7579 0.2487; 0.9827 0.4942 0.9967; 0.9856 0.4961 0.4965; 0.0161 0.2539 0.7533; 0.0149 0.2556 0.2456; 0.7672 0.9920 0.7488; 0.7690 0.9980 0.2535; 0.7432 0.7694 0.0200; 0.7354 0.7555 0.5026; 0.7635 0.4941 0.2504; 0.7367 0.2565 0.0004; 0.7353 0.2550 0.4975; 0.4861 0.9939 0.9974; 0.4839 0.9975 0.4973; 0.4968 0.7639 0.7428; 0.5124 0.7568 0.2509; 0.4879 0.4926 0.0029; 0.4885 0.4928 0.5039; 0.5170 0.2578 0.7516; 0.5139 0.2574 0.2499; 0.2588 0.9951 0.7502; 0.2638 0.9922 0.2472; 0.2338 0.7558 0.9999; 0.2322 0.7563 0.4999; 0.2654 0.4903 0.7512; 0.2647 0.4924 0.2513; 0.2342 0.2567 0.0027; 0.2331 0.2555 0.4983", "O": "0.8524 0.8548 0.8753; 0.8907 0.8587 0.6273; 0.8576 0.8622 0.3783; 0.8885 0.8605 0.1282; 0.9182 0.5959 0.8275; 0.8207 0.5936 0.5733; 0.9309 0.5954 0.3235; 0.8171 0.5967 0.0753; 0.8660 0.3488 0.8738; 0.8957 0.3573 0.6219; 0.8555 0.3623 0.3741; 0.8915 0.3653 0.1249; 0.9314 0.0897 0.8191; 0.8165 0.0911 0.5737; 0.9314 0.0964 0.3286; 0.8197 0.0985 0.0799; 0.6064 0.8583 0.8818; 0.6376 0.8875 0.6306; 0.6043 0.8851 0.3800; 0.6417 0.8963 0.1314; 0.5765 0.6493 0.5937; 0.6802 0.6559 0.3285; 0.5761 0.6540 0.0756; 0.6118 0.3904 0.8763; 0.6438 0.3812 0.6251; 0.6071 0.3895 0.3760; 0.6418 0.3873 0.1271; 0.6785 0.1477 0.8301; 0.5675 0.1545 0.5756; 0.6783 0.1550 0.3262; 0.5668 0.1560 0.0747; 0.3535 0.8616 0.8719; 0.3848 0.8644 0.6204; 0.3552 0.8599 0.3721; 0.3952 0.8611 0.1220; 0.4397 0.5975 0.8311; 0.3242 0.6009 0.5830; 0.4321 0.5963 0.3314; 0.3217 0.5960 0.0796; 0.3609 0.3609 0.8773; 0.3950 0.3638 0.6283; 0.3580 0.3624 0.3784; 0.3913 0.3609 0.1278; 0.4334 0.0898 0.8218; 0.3167 0.0957 0.5750; 0.4304 0.0950 0.3246; 0.3206 0.0924 0.0725; 0.1065 0.8863 0.8775; 0.1386 0.8887 0.6263; 0.1064 0.8880 0.3768; 0.1459 0.8819 0.1299; 0.1793 0.6514 0.8270; 0.0693 0.6543 0.5783; 0.1791 0.6519 0.3292; 0.0679 0.6540 0.0749; 0.1106 0.3907 0.8761; 0.1451 0.3888 0.6259; 0.1065 0.3864 0.3752; 0.1431 0.3898 0.1267; 0.1823 0.1577 0.8257; 0.0689 0.1538 0.5762; 0.1814 0.1547 0.3236; 0.0709 0.1574 0.0740"}}, "notes_on_the_results": {"doubts": ["The polar phase's softest strain has a modulus of 42 GPa in r²SCAN+rVV10, 25 GPa in r²SCAN, 39 GPa in PBEsol and 57 GPa in LDA, so the constants d that involve it are uncertain."]}, "run_times": ["one phase's search with PET-MAD, and its r²SCAN+rVV10 relaxations in our DFT code, 6 runs (95 atoms): 505 to 1,779 s each on 4 vCPUs (AMD EPYC).", "one phase's r²SCAN+rVV10 relaxations in our DFT code as a clamped film, with starts and steps from PET-MAD, 3 runs (95 atoms): 169 to 356 s each on 8 vCPUs (AMD EPYC, Intel Xeon).", "r²SCAN+rVV10 relaxations and responses to fields and strains, for 2 phases, in our DFT code (95 atoms): 2,719 s on 16 vCPUs (Intel Xeon).", "the phases relaxed again in r²SCAN, in our DFT code, with steps from PET-MAD (95 atoms): 278 s on 8 vCPUs (Intel Xeon).", "r²SCAN relaxations and responses to fields and strains, for 2 phases, in our DFT code (95 atoms): 1,619 s on 16 vCPUs (Intel Xeon).", "the phases relaxed again in PBEsol, in our DFT code, with steps from PET-MAD (95 atoms): 140 s on 8 vCPUs (Intel Xeon).", "PBEsol relaxations and responses to fields and strains, for 2 phases, in our DFT code (95 atoms): 1,517 s on 16 vCPUs (Intel Xeon).", "the phases relaxed again in LDA, in our DFT code, with steps from PET-MAD (95 atoms): 265 s on 8 vCPUs (Intel Xeon).", "LDA relaxations and responses to fields and strains, for 2 phases, in our DFT code (95 atoms): 857 s on 16 vCPUs (Intel Xeon).", "HSE06 single points in our DFT code, with a search for lower electronic states (95 atoms): 662 s on 16 vCPUs (Intel Xeon)."]}